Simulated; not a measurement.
{"formula": "Ti2V4Ga3N3", "space_group": "C2/c", "property": "orbital make-up of the electronic states", "method": {"name": "r²SCAN, with Löwdin's projections of the states", "program": "our DFT code", "known_error": "In our tests on 61 crystals, our DFT code and VASP agreed within 0.05 eV on a centre and 1 point on a share nine times in ten, but another choice of orbitals often changes a share by 10 to 60% of itself, and typically moves a centre by 0.1 eV, or by 0.3 for an early metal's d and 0.7 for a metal's p."}, "notes": ["Our DFT code projects the states on free atoms' orbitals, made orthogonal by Löwdin's method, and our own script averages over energy, so counts and shares are approximate.", "A shell's centre is the mean energy of the middle 80% of its filled states, over all its element's atoms, and its marks are the means around their 10% and 90% points. Its count includes its share of the bonds, so a formally empty shell has one too.", "What a shell has below the lowest energy that is counted, as in the 2s bands of N, O and F, is left out, so its count can be short.", "Energies are from the Fermi level, and states are counted down to −12 eV, or −17 for Ga 4s. A shell may have gaps between its marks, so its centre is a mean and needn't be a level. Weight in a distant band can pull a mark far out, and the centre too.", "Densities of states are of both spins, and are converged to about 5%, except beside narrow peaks and in dips. Those at the Fermi level are averaged over about 0.1 eV, so beside a steep edge they take in its tail.", "The rest of the states lies in shells that aren't named, such as most elements' outer s, or in no orbital, as between the atoms. Most metals' empty p shells aren't projected on, so their neighbours' counts and shares take in part of that weight."], "caution": "The crystal's structure or ground state is in some doubt; see the notes after the results.", "values": {"filled_shells": {"Ti 3d": {"electrons_per_atom": 2.7, "centre_eV": -2.9, "lower_mark_eV": -6.6, "upper_mark_eV": -0.5}, "V 3d": {"electrons_per_atom": 3.8, "centre_eV": -2.45, "lower_mark_eV": -6.3, "upper_mark_eV": -0.4}, "Ga 4s": {"electrons_per_atom": 1.2, "centre_eV": -6.73, "lower_mark_eV": -9.8, "upper_mark_eV": -3.3}, "Ga 4p": {"electrons_per_atom": 2.3, "centre_eV": -3.42, "lower_mark_eV": -7.9, "upper_mark_eV": -1.4}, "N 2p": {"electrons_per_atom": 4.1, "centre_eV": -6.13, "lower_mark_eV": -7.4, "upper_mark_eV": -4.9}}, "states_at_the_fermi_level_per_eV_per_atom": 0.35, "mean_states_per_eV_per_atom_in_ranges_from_the_fermi_level": {"−1.5 to 0 eV": 0.46, "−0.3 to 0 eV": 0.46, "0 to 0.3 eV": 0.44, "0 to 1.5 eV": 0.7}, "shares_at_the_fermi_level_percent": {"V 3d": 62, "Ti 3d": 22, "Ga 4p": 8, "N 2p": 4, "Ga 4s": 1, "the rest": 3}, "states_at_the_fermi_level_per_eV_per_atom_of_its_element": {"Ti 3d": 0.46, "V 3d": 0.66, "Ga 4s": 0.016, "Ga 4p": 0.12, "N 2p": 0.055}}, "structure": {"cell": {"a": 8.88, "b": 5.132, "c": 13.102, "beta": 103.05}, "sites": [["Ti", "8f", 0.0528, 0.0832, 0.9076], ["V", "8f", 0.1108, 0.4184, 0.0819], ["V", "8f", 0.222, 0.4161, 0.4182], ["Ga", "4e", 0, 0.5519, 0.25], ["Ga", "8f", 0.1819, 0.0989, 0.2497], ["N", "4c", 0.25, 0.25, 0], ["N", "8f", 0.0812, 0.2441, 0.5]], "relaxed_in": "r²SCAN", "starting_structure": "a calculated one from the Open Quantum Materials Database"}, "ground_state": {"method": "r²SCAN", "program": "our DFT code", "energy_above_hull_meV_per_atom": 18, "magnetic_order": "antiferromagnetic"}, "notes_on_the_results": {"notes": ["Within 1.5 eV of the Fermi level the density of states, per eV and atom and averaged over about 0.1 eV, is highest (0.96) at +0.75 eV. Within 1.5 eV of the Fermi level it is lowest (0.29) at −1.10 eV.", "The remaining notes are on the crystal's structure and ground state.", "Only some starts reach its moments, and DFT often gives such a metal moments that the real one lacks, so this one's may not be real."]}, "run_times": {"this_property": ["Our DFT code, r²SCAN single point with density of states (24 atoms, 192 k-points, 1,350-point k-mesh for the density of states, spin-polarised): 20 min on 16 vCPUs (AMD EPYC)."]}}